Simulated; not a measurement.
{"subject": "Segregation of Si in place of Al to the coincidence interface of NiAl(110) with O-terminated α-quartz SiO2(0001)", "series": ["Guests in place of Al at the coincidence interface of NiAl(110) with O-terminated α-quartz SiO2(0001), in which the guest changes", "Si in place of Al at the interfaces of NiAl (CsCl type), in which the other material or the faces that meet changes"], "method": "Plane-wave PAW r²SCAN, at a cutoff of 540 eV, with no spin–orbit coupling, zero-point energy or entropy. The periodic cell has 320 sites and one guest for every 1.74 nm² of the interface, 8.6 Å from its images. Its size is fixed, and its second interface, whose atoms are held, is 12.1 Å away across the NiAl. The learned potential PET-MAD proposed forms at the interface from 118 starts. r²SCAN relaxed 8 of those forms, mostly the likeliest to be lowest. The perfect crystal, in a cell of 128 sites, was searched likewise. Throughout, the perfect crystal included, the guest replaces one Al atom. It may prefer another sort of site, which isn't compared here. A guest beside a vacancy wasn't tried, and a large one may lie lower there. Nor was it tried on the sites of the SiO2 or inside that, where it may lie lower. Relaxations ran to 0.015 eV/Å, looser than the program's default, on 2 k-points with a Gaussian smearing of 0.25 eV. Each energy is a single point on 14 k-points, at a smearing of 0.15 eV, with a search for lower electronic states, extrapolated to no smearing. In those the program solves a few k-points and interpolates to the rest, which isn't its default, and the search's trials take a coarser mesh. The other cells' meshes are about as dense. The other methods are such single points on r²SCAN's lowest structures, scaled to their own volume of NiAl: PBEsol (510 eV, lengths × 0.9993) and RPBE (510 eV, lengths × 1.0186). Neighbours are an element's atoms up to 1.25 times as far as its nearest. A segregation energy is a form's energy less that of the guest's lowest form in the perfect crystal, so a negative one means that the interface binds it. Whether the guest would dissolve or precipitate isn't tested.", "known_errors": "In our tests on 6 cases at interfaces, twice the area moved the lowest segregation energy by 0.04 eV on average (8% of the mean size, and at most 0.11 eV), and the change in the work of separation by 0.07 eV on average (8% of the mean size, and at most 0.18 eV). Harder searches on other potentials found a form over 0.05 eV lower, in the bulk or at the interface, in none of 20 random cases, and on the faces in 4 of 20. None of those tests had a compound wire or SiO2. ", "lab_check": "Too few measurements could be compared to pass or fail our segregation energies at interfaces. Against the only one, a loosely measured enthalpy at Al's interface with Al₂O₃, r²SCAN bound the guest too weakly, by 57% of the measured size.", "clean_interface": {"method": "r²SCAN", "surface_cells_of_wire_and_partner": [15, 8], "angle_between_their_shortest_lattice_vectors_deg": 30.0, "wire_strain_percent": 0, "partner_principal_strains_percent": [2.9, 0.8], "wire_thickness_A": 12.1, "partner_thickness_A": 10.9, "wire_atoms_in_a_full_layer": 30, "wire_atoms_added_at_the_interface": 4, "wires_outer_layers": [{"atoms": 5, "spacing_from_the_partners_first_layer_A": 0.46}, {"atoms": 29, "spacing_from_the_partners_first_layer_A": 2.39}], "pairs_across_the_interface": {"Al-O": {"shortest_A": 1.72, "within_2.24_A": {"pairs_per_nm2": 14.4, "mean_A": 1.88}}, "Al-Si": {"shortest_A": 2.82}, "Ni-O": {"shortest_A": 2.18, "within_2.28_A": {"pairs_per_nm2": 1.1, "mean_A": 2.21}}, "Ni-Si": {"shortest_A": 3.21}}, "work_of_separation_J_m2": 5.68, "parted_face": "The faces keep the interface's own arrangement or number of atoms, so they aren't both perfect.", "work_of_adhesion_against_a_perfect_face_J_m2": 5.0, "work_of_parting_one_layer_within_the_wire_J_m2": 3.37, "bonds_that_the_partners_bare_face_formed_A": {"O-O": [1.44, 1.61, 1.61, 1.61, 1.61, 1.62, 1.62]}, "partner": "Every layer of it has distorted, by 0.31 to 1.19 Å.", "found_by": "learned potentials' searches over translations and the number of the wire's formula units, with the lowest forms relaxed in r²SCAN. The orientation and termination were chosen, and the interface was kept sharp.", "antisites": "The clean interface already has Ni on sites of the crystal's Al (1.3 to 1.6 Å from the plane). Sites here are named by their atoms in the clean cell. So a guest or vacancy in such an atom's place is really on the other sublattice, and its binding includes that antisite's removal, while the other element in its place restores the crystal's order."}, "in_the_perfect_crystal": [{"form": "in place of Al", "r²SCAN": {"site_without_the_guest": {"neighbours": "8 Ni at a mean 2.48 Å and 6 Al at a mean 2.86 Å", "Voronoi_volume_A3": 11.7}, "guest_to_neighbours_A": {"Ni": [2.4, 2.4, 2.4, 2.4, 2.4, 2.4, 2.4, 2.4], "Al": [2.89, 2.89, 2.89, 2.89, 2.89, 2.89]}, "guest_Voronoi_volume_A3": 11.0, "largest_move_of_the_host_A": 0.08, "guest_Bader_charge_e": 0.16}}], "at_the_interface": [{"form": "in place of Al, 1.4 Å from the plane", "such_places_per_nm2": 0.57, "r²SCAN": {"site_without_the_guest": {"neighbours": "6 Ni at a mean 2.43 Å, 6 Al at a mean 2.97 Å and 5 O at a mean 3.57 Å", "Voronoi_volume_A3": 14.0}, "guest_to_neighbours_A": {"Ni": [2.3, 2.33, 2.34, 2.35, 2.36, 2.38], "Al": [2.72, 2.78, 2.81, 2.91, 3.16]}, "guest_Voronoi_volume_A3": 13.0, "largest_move_of_the_host_A": 0.33, "guest_Bader_charge_e": -0.05, "segregation_energy_eV": -0.54}}, {"form": "in place of Al, 1.3 Å from the plane (the roomiest site)", "such_places_per_nm2": 0.57, "r²SCAN": {"site_without_the_guest": {"neighbours": "7 Ni at a mean 2.51 Å, 4 Al at a mean 2.99 Å and 2 O at a mean 3.17 Å", "Voronoi_volume_A3": 15.5}, "guest_to_neighbours_A": {"Ni": [2.26, 2.31, 2.32, 2.34, 2.38, 2.41], "Al": [2.8, 2.85, 2.88, 3.24]}, "guest_Voronoi_volume_A3": 14.2, "largest_move_of_the_host_A": 0.2, "guest_Bader_charge_e": 0.23, "segregation_energy_eV": -0.45}}, {"form": "in place of Al, 3.4 Å from the plane", "such_places_per_nm2": 0.57, "r²SCAN": {"site_without_the_guest": {"neighbours": "8 Ni at a mean 2.43 Å and 6 Al at a mean 2.95 Å", "Voronoi_volume_A3": 11.4}, "guest_to_neighbours_A": {"Ni": [2.29, 2.29, 2.32, 2.35, 2.37, 2.38, 2.4, 2.44], "Al": [2.81, 2.86, 2.88, 2.93, 3.23, 3.24]}, "guest_Voronoi_volume_A3": 10.6, "largest_move_of_the_host_A": 0.13, "guest_Bader_charge_e": 0.31, "segregation_energy_eV": -0.37}}, {"form": "in place of Al, 3.4 Å from the plane", "such_places_per_nm2": 0.57, "r²SCAN": {"site_without_the_guest": {"neighbours": "8 Ni at a mean 2.44 Å and 6 Al at a mean 2.93 Å", "Voronoi_volume_A3": 11.4}, "guest_to_neighbours_A": {"Ni": [2.23, 2.31, 2.34, 2.35, 2.37, 2.39, 2.41, 2.43], "Al": [2.82, 2.82, 2.89, 2.94, 3.17, 3.17]}, "guest_Voronoi_volume_A3": 10.5, "largest_move_of_the_host_A": 0.2, "guest_Bader_charge_e": 0.36, "segregation_energy_eV": -0.36}}, {"form": "in place of Al, 3.5 Å from the plane", "such_places_per_nm2": 0.57, "r²SCAN": {"site_without_the_guest": {"neighbours": "8 Ni at a mean 2.45 Å and 6 Al at a mean 2.92 Å", "Voronoi_volume_A3": 11.5}, "guest_to_neighbours_A": {"Ni": [2.25, 2.37, 2.38, 2.39, 2.39, 2.4, 2.42, 2.42], "Al": [2.68, 2.76, 2.8, 3.02, 3.19, 3.28]}, "guest_Voronoi_volume_A3": 10.7, "largest_move_of_the_host_A": 0.14, "guest_Bader_charge_e": 0.14, "segregation_energy_eV": -0.33}}, {"form": "in place of Al, 3.5 Å from the plane", "such_places_per_nm2": 0.57, "r²SCAN": {"site_without_the_guest": {"neighbours": "9 Ni at a mean 2.48 Å and 4 Al at a mean 2.85 Å", "Voronoi_volume_A3": 11.3}, "guest_to_neighbours_A": {"Ni": [2.25, 2.25, 2.33, 2.35, 2.42, 2.43, 2.44, 2.46], "Al": [2.75, 2.76, 2.93, 2.95]}, "guest_Voronoi_volume_A3": 10.5, "largest_move_of_the_host_A": 0.17, "guest_Bader_charge_e": 0.32, "segregation_energy_eV": -0.32}}, {"form": "in place of Al, 0.8 Å from the plane, towards the SiO2 (the tightest site)", "such_places_per_nm2": 0.57, "r²SCAN": {"site_without_the_guest": {"neighbours": "4 O at a mean 1.91 Å", "Voronoi_volume_A3": 9.9}, "guest_off_that_site_A": 0.37, "guest_to_neighbours_A": {"O": [1.62, 1.64, 2.02], "Ni": [2.19]}, "guest_Voronoi_volume_A3": 10.2, "largest_move_of_the_host_A": 0.71, "guest_Bader_charge_e": 2.16, "segregation_energy_eV": 0.85}}], "lowest_form": {"segregation_energy_eV": {"r²SCAN": -0.54, "PBEsol": -0.4, "RPBE": -0.5}, "agreement": "The methods agree on the sign. In r²SCAN, PBEsol and RPBE the interface binds the guest. They span 0.14 eV, or 26% of the largest."}, "cohesion": {"method": "The cell is parted between its two materials by 13 Å of vacuum, with a dipole correction, and relaxed. The change in the work of separation is the guest's energy on the faces less that in its lowest form at the interface (Rice and Wang's measure), so a positive one strengthens it and a negative one embrittles it. This is ideal brittle parting, with no plasticity, and it matters only as far as the guest gathers there. r²SCAN relaxed 14 of the potential's forms on the faces. The two materials stay joined at the cell's second interface.", "lab_check": "This sort missed its lab check, of the sign of a guest's effect on adhesion. With the guest in the lowest form that counted on either face, r²SCAN (in some cases r²SCAN+rVV10) had the right sign in 12 of 13 cases where it lowers a measured adhesion, and in 6 of 11 where it raises one (3 of 11 before we found values on oxides' faces unsound, and stopped counting them). With the guest kept on the wire's face those were 9 of 13 and 9 of 11. Most of the measurements are loose, and a bare face can be far more reactive than a real one.", "doubts": ["The bare oxygen-rich face is far more reactive than a real one, and the lowest way of pairing its oxygens wasn't searched for.", "Some of these results are doubtful; see the notes after them."], "with_the_guest_on_the_face_of_the_wire": {"form": "0.2 Å beneath the outermost plane of the face of NiAl, with one Al site left empty 2.4 Å away", "r²SCAN": {"site_without_the_guest": {"neighbours": "2 Ni at a mean 2.41 Å and 3 Al at a mean 2.79 Å"}, "guest_off_that_site_A": 2.38, "guest_to_neighbours_A": {"Ni": [2.34, 2.41, 2.56], "Al": [2.42, 2.44, 2.53]}, "largest_move_of_the_host_A": 0.49, "guest_Bader_charge_e": -1.05, "change_in_work_function_eV": 0.03}}, "with_the_guest_on_the_face_of_the_other_material": "No value is given. That parting may be the easier one.", "notes_on_the_results": {"doubts": ["In r²SCAN, PBEsol and RPBE, on the faces, the cell without the guest is magnetic, and the guest can change its moments.", "The clean NiAl parts more easily within itself, so this isn't where the joint would break, and its own atoms may also gain by staying on the other face.", "So its faces are metastable, and the value of a guest that disturbs them is unsure by up to about 1.0 eV."]}}, "structure": {"about": "The lowest form at the interface, relaxed in r²SCAN, in Å, from the guest outwards. The interface is normal to z.", "cell": [[8.591, 0.0, 0.0], [0.0, 20.248, 0.0], [-0.206, -1.118, 22.998]], "atoms": "Si 0.00 0.00 0.00; Ni -1.36 -0.01 -1.86; Ni 1.59 -0.01 -1.70; Ni 1.39 -1.88 0.18; Ni 1.42 1.86 0.16; Ni -1.31 -1.96 0.00; Ni -1.24 2.03 -0.05; Al -2.68 0.06 0.48; Al 0.17 2.01 -1.91; Al 0.12 -2.10 -1.86; Al -0.64 1.69 2.28; Al 3.10 -0.03 0.64; O 1.15 1.91 2.30; O -2.25 0.50 2.25; Al -0.42 -2.84 2.13; O 1.13 -2.20 2.67; Al 0.15 -0.02 -3.83; Al -2.77 2.02 -1.86; Al -2.76 -2.04 -1.89; Al 2.93 -2.03 -1.74; O -1.53 -1.96 3.13; Al 2.94 2.06 -1.76; Al 0.19 4.01 0.21; O -0.62 0.49 3.95; Si -1.92 -0.49 3.51; O 3.33 0.53 2.34; Ni -0.01 -4.12 0.16; Si 2.43 1.53 3.20; Ni -1.31 1.98 -3.85; Ni -4.21 0.01 -1.71; O -0.95 3.16 3.13; Ni -1.31 -2.01 -3.86; Ni -4.10 -2.01 0.05; Ni 1.56 -2.04 -3.83; Ni -4.14 2.03 0.02; Ni -1.31 4.03 -1.84; Ni 1.57 2.03 -3.87; Ni -1.35 -4.08 -1.99; Ni 1.52 4.07 -1.90; Al -2.80 -0.01 -3.83; Ni 1.54 -4.08 -1.89; Al 2.96 0.00 -3.78; Al -2.63 -4.06 0.20; Al 2.76 -3.97 0.35; Al -2.77 4.03 0.40; Ni 2.95 3.97 0.05; O 1.87 0.95 4.62; Si 2.33 -2.99 3.39; Si 0.39 0.74 5.23; O 2.94 -4.05 2.29; O 3.44 -1.96 3.94; Al 0.10 4.03 -3.88; O -3.01 -0.55 4.69; Al 0.12 -4.07 -3.94; O 3.29 2.96 3.70; O -3.16 4.29 2.27; Si -2.09 4.16 3.52; O -0.70 -4.42 3.77; Ni -1.33 -0.02 -5.83; Ni -4.22 2.04 -3.82; Ni -4.25 -2.04 -3.81; Al 3.60 4.37 2.20; Ni -4.14 4.06 -1.86; Ni 1.57 -0.01 -5.89; Ni -4.23 -4.02 -1.81; Ni -1.23 6.01 0.03; Ni 1.53 5.98 0.10; O 0.31 -0.57 6.14; Al -2.73 4.04 -3.84; Ni 1.54 -6.01 -0.20; Al 0.11 2.00 -5.90; Al 0.11 -2.04 -5.90; Ni -1.38 -6.10 -0.24; O 1.72 -3.83 4.66; Al -2.79 -4.05 -3.93; O -3.13 -4.69 2.85; Al 2.98 4.06 -3.85; Al 0.15 6.08 -1.83; Al 2.95 -4.07 -3.90; O -0.10 2.05 6.03; Al 0.11 -6.11 -2.04; Al 0.08 -6.30 1.67; O -2.93 3.53 4.75; Si 0.23 -4.25 5.12; O -0.46 -3.09 5.98; Al -2.76 2.01 -5.83; Al -2.79 -2.05 -5.86; Si -1.94 -5.51 3.52; Si -4.20 -1.55 5.17; Al 2.98 2.01 -5.86; Al -2.73 6.05 -1.80; Al 2.95 -2.04 -5.91; Al 2.95 6.07 -1.80; Al -2.84 -6.06 -2.05; O -1.49 5.59 3.96; Al 3.02 -6.09 -2.03; Al 4.04 -5.48 2.21; Si -0.24 -1.84 6.97; Ni -1.29 6.06 -3.78; O 1.27 -6.52 2.92; Ni 4.35 -0.02 -5.82; O 3.14 5.78 3.08; Ni -1.32 4.02 -5.92; O 0.37 4.65 5.58; Ni 1.52 4.02 -5.90; O -1.36 -6.68 2.61; O 3.64 -0.67 6.31; Ni -1.33 -4.08 -5.95; Ni 1.54 6.07 -3.83; Ni -4.23 -6.02 -0.03; Ni 1.54 -4.07 -5.95; Si 4.13 3.29 5.16; Ni -4.22 6.06 0.05; Ni -1.35 -6.08 -4.01; O -3.69 -2.93 5.83; Ni 1.57 -6.13 -4.02; Si 0.13 3.51 6.70; O 4.07 2.01 6.12; Si -0.21 5.99 4.88; Al 0.08 0.02 -7.80; O 0.89 6.74 3.99; O -1.66 -1.46 7.65; Ni 0.15 -8.01 -0.15; O 1.71 7.65 1.69; Si 2.23 7.07 3.17; Al 0.12 8.11 0.57; Si 3.91 0.72 7.09; O 0.21 -5.64 5.90; Ni -4.12 4.05 -5.83; Al -2.81 -0.05 -7.75; O -2.56 -6.18 4.88; Ni -4.17 6.09 -3.78; Ni -1.36 -2.03 -7.93; O 3.62 4.66 5.84; Ni -1.43 2.03 -7.94; Ni 1.63 2.01 -7.94; Ni -4.24 -4.07 -5.93; Ni -1.29 8.08 -1.73; Ni 1.50 -1.99 -7.99; O 0.85 -2.24 8.07; Al 0.14 6.06 -5.84; Al -2.67 7.97 0.35; O 2.56 0.99 7.96; Ni -1.45 -8.08 -1.95; Ni 1.47 8.16 -1.64; Ni -4.20 -6.08 -4.11; O 3.65 -6.70 3.68; O 1.47 3.40 7.61; Al -2.64 -8.04 0.38; Al 2.91 -7.97 0.30; Ni 1.67 -8.11 -1.97; Al 3.03 0.01 -7.97; Al 0.11 -6.10 -6.04; O -1.16 3.85 7.60; Al 2.98 8.12 0.33; Si 2.27 -7.72 3.23; O -3.34 0.57 8.02; Al -2.71 6.06 -5.80; Al 0.08 4.01 -7.92; Al 2.96 6.07 -5.78; Al 0.08 -4.02 -7.94; Al 0.13 8.12 -3.75; O 3.85 -5.39 6.02; O -1.36 8.71 1.63; Si -4.19 -4.09 6.83; Al 0.11 -8.12 -3.94; Al -2.74 -6.11 -6.06; O 3.16 -3.55 7.70; Si -2.32 -0.48 8.75; Ni -4.16 2.06 -7.82; Al 2.94 -6.12 -6.08; O 2.82 -8.54 1.98; Ni -4.20 -2.08 -7.94; Si 2.03 2.34 8.69; Al 3.04 4.06 -7.74; Ni -4.12 8.10 -1.73; Si -4.11 -6.55 5.13; O -0.64 7.06 6.00; Ni -4.14 -8.15 -1.70; Al -2.80 -4.07 -7.88; Al -2.72 8.09 -3.78; Al -2.73 4.10 -7.94; O -2.92 -4.49 7.72; Al 2.96 8.10 -3.75; Al 2.94 -4.07 -7.96; Al -2.79 -8.12 -3.96; Si 2.14 -2.91 8.76; Al 3.03 -8.13 -3.95; O -1.07 0.24 9.50; O 3.07 8.31 3.82; Si -0.16 -6.96 6.75; Ni -1.42 0.13 -9.62; O -3.88 7.12 5.45; O -3.08 5.61 7.43; Ni 1.38 -0.04 -9.71; Si 4.22 6.02 6.55; O -2.78 -9.34 1.65; O 1.64 -8.74 4.32; O 0.82 2.01 9.70; Ni -1.20 6.07 -7.81; Si -2.06 4.90 8.44; Ni -1.26 8.08 -5.78; Al 0.15 2.09 -9.82; O -0.46 -8.22 5.78; Ni 1.50 8.11 -5.78; Ni 1.56 6.02 -7.94; O 2.86 -1.70 9.54; Ni 1.58 -10.05 -0.04; Ni -1.30 -8.11 -6.01; Al 0.04 -10.03 -1.75; Ni 1.53 -8.13 -5.99; O -0.81 -9.60 3.47; O -2.98 9.08 3.70; Al -0.07 -1.87 -10.08; Ni -1.26 -6.10 -8.16; O -1.49 -6.72 7.65; Ni 1.45 -6.07 -8.23; O -0.71 -4.82 9.15; O 3.32 2.93 9.43; O -3.15 -1.32 9.84; Si -1.99 9.88 2.65; Si -2.04 -5.52 8.60; O 3.04 6.61 7.49; Si 0.16 -9.31 4.76; Ni -3.79 0.62 -9.74; Ni 1.75 3.99 -9.61; O 1.16 -7.20 7.66; Si -0.09 0.99 10.53; Si -4.16 8.53 4.68; Al -2.88 -1.85 -10.03; Al 2.99 -1.92 -9.99; Al -2.71 10.10 -1.79; Ni 1.48 -3.82 -9.81; Ni -1.51 -3.98 -9.76; Al 3.04 10.11 -1.83; O 1.67 -4.05 9.79; Ni 4.36 6.08 -7.69; O -4.31 -8.00 5.74; Ni -4.15 8.08 -5.76; Si -0.20 8.47 6.64; O -2.87 4.04 9.56; Ni -4.12 10.03 0.12; Ni -1.31 10.12 -3.84; Ni 1.54 10.12 -3.82; Ni -4.17 -8.14 -6.04; Al -2.43 2.47 -10.40; Ni -4.19 -6.12 -8.10; Al 2.77 1.92 -10.45; O 0.31 9.52 5.52; O -1.11 5.96 9.20; Ni 4.24 3.75 -9.70; Al 0.12 8.07 -7.93; O 1.01 8.27 7.67; Si 0.23 -4.46 10.42; Ni -4.16 -4.01 -9.80; Al 0.13 -8.13 -8.02; Si 4.02 -1.41 10.61; Al -2.65 8.05 -7.75; Si 2.13 7.48 8.51; Al 2.95 8.08 -7.68; O 1.15 1.33 -11.43; Ni -4.15 10.09 -3.85; Ni -2.76 5.90 -9.56; Al 0.06 5.90 -9.98; O -0.83 2.77 -11.28; O -0.45 -3.23 11.19; Si -4.12 3.46 10.40; O 1.41 6.56 9.62; Al 0.11 10.11 -5.95; O -1.52 8.98 7.40; Al -2.75 -8.14 -8.06; Al 2.99 -8.15 -8.03; O -2.96 -5.98 9.83; Al 0.09 -5.86 -10.39; Si 2.23 -8.03 8.54; O 3.68 -0.06 11.42; O 4.17 9.63 5.83; Al -2.70 10.11 -5.92; Al 2.96 10.12 -5.89; O 3.49 -7.16 9.08; Si 0.00 6.21 10.38; Al -2.71 -6.09 -10.10; Al 3.21 5.93 -10.06; Al 2.94 -5.99 -10.12; Si 4.22 -9.28 6.71; O 4.29 -1.55 -11.33; O -3.60 2.36 11.45; O 2.87 -9.18 7.60; O -3.03 -9.18 7.61; O 0.16 4.89 11.29; Ni 1.80 7.95 -9.67; O 3.83 4.74 11.20; Ni -1.55 7.95 -9.86; O 0.49 -5.72 11.43; O -3.72 7.04 10.13; Ni 1.65 -8.12 -9.92; Ni -1.30 -8.26 -9.92; O 3.04 8.63 9.24; Ni 1.50 10.10 -8.08; O 3.60 -4.94 -11.50; Ni -1.22 10.09 -8.18; Ni -4.17 7.98 -9.47; Si -4.24 -6.80 10.41; O 1.49 -8.56 9.85; O -0.81 -9.49 9.15; Si -2.07 -10.17 8.44; Ni -4.17 10.07 -7.90; Ni 4.36 -8.02 -10.02; O -0.50 7.42 11.35; O -3.00 9.46 9.58; Si -4.20 8.55 10.11; Si 0.13 -9.19 10.44; Al -3.36 7.20 -11.46; O -0.69 -8.20 11.45; Al 0.16 9.80 -10.44; O -3.58 -7.97 11.35; Al 3.06 9.95 -10.00; Al -2.83 10.03 -10.01; O 0.63 -10.40 11.38; O 4.33 10.29 -11.36"}, "run_times": ["relaxations with the learned potential PET-MAD, which propose the guest's sites, 3 runs (128 to 320 atoms): 57 to 2,241 s each on 16 vCPUs (AMD EPYC).", "r²SCAN relaxation, 2 runs (128 atoms): 140 to 175 s each on 8 vCPUs (AMD EPYC).", "r²SCAN single point, with a search for lower electronic states, in the DFT code, 2 runs (128 to 320 atoms): 41 to 553 s each on one H100.", "r²SCAN single point, with a search for lower electronic states, in the DFT code (128 atoms): 352 s on 16 vCPUs (AMD EPYC).", "PBEsol stresses of the perfect crystal, for its lattice, in the DFT code (2 atoms): 5 s on 16 vCPUs (AMD EPYC).", "PBEsol single point, with a search for lower electronic states, in the DFT code (128 atoms): 244 s on 16 vCPUs (Intel Xeon).", "PBEsol single point, with a search for lower electronic states, in the DFT code, 5 runs (128 to 320 atoms): 19 to 124 s each on one H200.", "RPBE stresses of the perfect crystal, for its lattice, in the DFT code (2 atoms): 7 s on 16 vCPUs (AMD EPYC).", "RPBE single point, with a search for lower electronic states, in the DFT code (128 atoms): 132 s on 16 vCPUs (AMD EPYC).", "RPBE single point, with a search for lower electronic states, in the DFT code, 2 runs (128 to 320 atoms): 23 to 145 s each on one H100.", "r²SCAN relaxation, 18 runs (320 atoms): 14 to 92 s each on one H200.", "r²SCAN relaxation, 8 runs (320 atoms): 346 to 594 s each on 16 vCPUs (AMD EPYC, Intel Xeon).", "r²SCAN single point, with a search for lower electronic states, in the DFT code, 10 runs (320 atoms): 86 to 514 s each on one H200.", "RPBE single point, with a search for lower electronic states, in the DFT code, 4 runs (320 atoms): 40 to 150 s each on one H200.", "r²SCAN relaxation, 2 runs (320 atoms): 77 to 80 s each on one H100.", "PBEsol single point, with a search for lower electronic states, in the DFT code (320 atoms): 129 s on one H100."]}